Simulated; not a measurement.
{"formula": "Rb2LaYSe4", "space_group": "P2/m", "property": "effective masses", "method": {"name": "r²SCAN+rVV10 without spin–orbit coupling or phonons, as the bare bands' conductivity masses, averaged over each edge's carriers at 300 K", "program": "The DFT code and BoltzTraP2 26.3.1", "known_error": "In our tests against HSE06 with spin–orbit coupling, r²SCAN's mean masses were 8% off for the electrons of 12 semiconductors and 13% off for the holes of nine, which were mostly too light."}, "notes": ["A carrier's mass is the harmonic mean over directions.", "The distance to the next band is the least at one k-point, among the states within 0.1 eV of the edge.", "Coordinates of k are in the reciprocal axes of the conventional cell.", "The remaining notes are on the crystal's structure and ground state.", "The gap in r²SCAN+rVV10 is typically 20 to 30% too narrow, by our tests."], "structure": {"cell": {"a": 7.489, "b": 4.32, "c": 8.277, "beta": 107.5}, "sites": [["Rb", "1a", 0, 0, 0], ["Rb", "1e", 0.5, 0.5, 0], ["La", "1f", 0, 0.5, 0.5], ["Y", "1g", 0.5, 0, 0.5], ["Se", "2m", 0.2455, 0, 0.7032], ["Se", "2n", 0.2771, 0.5, 0.301]], "relaxed_in": "r²SCAN+rVV10", "starting_structure": "a calculated one from the Alexandria database"}, "values": {"electron_mass_mₑ": 0.63, "electron_masses_by_direction_mₑ": {"along b": 0.57, "at 3° from a": 0.58, "at 3° from the normal to the ab plane": 0.77}, "electron_density_of_states_mass_mₑ": 0.97, "effective_density_of_conduction_states_at_300_K_per_cm3": 2.4e+19, "conduction_bottom_at": "zone-boundary point k = (0.5, 0.5, −0.5)", "distance_to_the_next_conduction_band_eV": 0.05, "hole_mass_mₑ": 0.91, "hole_masses_by_direction_mₑ": {"at 3° from a": 0.61, "along b": 0.75, "at 3° from the normal to the ab plane": 3.4}, "hole_density_of_states_mass_mₑ": 1.4, "effective_density_of_valence_states_at_300_K_per_cm3": 4.1e+19, "valence_top_at": "Γ", "distance_to_the_next_valence_band_eV": 0.0}, "ground_state": {"method": "r²SCAN+rVV10", "program": "dft", "energy_above_hull_meV_per_atom": 9, "magnetic_order": "none"}, "run_times": {"this_property": ["r²SCAN+rVV10 single point with band energies (8 atoms, 36 k-points, bands at 64 k-points): 22 s on 4 vCPUs (Intel Xeon).", "r²SCAN+rVV10 single point with band energies, 5 runs (8 atoms, 36 k-points): from 8 s (bands at 285 k-points) to 19 s (bands at 320 k-points) on 16 vCPUs (Intel Xeon), summing to 68 s.", "BoltzTraP2, band interpolation and Boltzmann transport (8 atoms, 6 bands, 683 irreducible k-points): 36 s on 4 vCPUs (AMD EPYC).", "Together these used 22 vCPU-minutes."]}}